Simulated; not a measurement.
{"formula": "Mg3RhAu", "space_group": "Cmcm", "property": "Bader charges", "method": {"name": "r²SCAN, with Bader's analysis of the density", "program": "our DFT code", "known_error": "In our tests on over 100 crystals, our DFT code's and VASP's mean charges of an element differed by 0.01 e in the median, and by about 0.3 e at most, in perchlorates, where our DFT code's match a calculation with all the electrons."}, "notes": ["Sites are numbered by element in the order of the structure's list, and are given only where an element's atoms differ by 0.05 e or more.", "A Bader charge is not an oxidation state: in a salt it's usually smaller, and in an alloy it also counts how the atoms share the space.", "Our own script averages the atoms' charges, and gives any maximum of the density on a bond between two like atoms of a non-metal or metalloid to those atoms.", "Electrons between the atoms, as in an electride, count as an atom's unless the density has a maximum there.", "The values leave out spin–orbit coupling."], "values": {"mean_charges_e": {"Mg": 1.53, "Rh": -2.29, "Au": -2.29}, "charges_of_unlike_sites_e": {"Mg1": 1.5, "Mg2": 1.6, "Mg3": 1.48}, "mean_basin_volumes_Å3": {"Mg": 6.3, "Rh": 32.6, "Au": 33.2}}, "structure": {"cell": {"a": 4.577, "b": 16.163, "c": 4.578}, "sites": [["Mg", "4c", 0, 0.0613, 0.25], ["Mg", "4c", 0, 0.2491, 0.25], ["Mg", "4c", 0, 0.4347, 0.25], ["Rh", "4c", 0, 0.8485, 0.25], ["Au", "4c", 0, 0.655, 0.25]], "relaxed_in": "r²SCAN", "starting_structure": "a calculated one from the Alexandria database"}, "ground_state": {"method": "r²SCAN", "program": "our DFT code", "energy_above_hull_meV_per_atom": 46, "magnetic_order": "none"}, "run_times": {"this_property": ["Our DFT code, r²SCAN single point with Bader charges (10 atoms, 540 k-points): 36 s on 4 vCPUs (AMD EPYC)."]}}